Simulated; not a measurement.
{"formula": "CeAu2In", "space_group": "Fm-3m", "property": "electron–phonon coupling and superconductivity", "method": {"name": "An attempt at harmonic phonons and their coupling to the electrons by linear response in r²SCAN, without spin–orbit coupling, and then at the isotropic Eliashberg equations, with an assumed μ* of 0.13, the conventional value (arXiv:cond-mat/9604124), which we take at the phonons' root mean square energy", "program": "dft", "known_error": "In our tests on 39 superconductors it gave 0.3 to 5.5 times the measured transition temperature, and typically 1.3 times, on 20 its λ was typically 1.5 times the value inferred from experiment, and a few metals that hardly superconduct, or don't, got transitions of up to 12 K, but no crystal in those tests has f electrons among its bands."}, "notes": ["The remaining notes are on the crystal's structure and ground state.", "r²SCAN leaves the 4f electron of trivalent Ce at the Fermi level, which can make an insulator a metal. A partly filled 4f shell has several states in r²SCAN, and a calculation can end in one that is up to 0.1 eV per atom above the lowest.", "r²SCAN can give a metal moments that are too large, or that the real one lacks, and can choose the wrong order."], "caution": "The crystal's structure or ground state is in some doubt; see the notes after the results.", "values": {"electron_phonon_coupling_lambda": null, "superconducting_temperature_K": null}, "structure": {"cell": {"a": 7.119}, "sites": [["Ce", "4a", 0, 0, 0], ["Au", "8c", 0.25, 0.25, 0.25], ["In", "4b", 0.5, 0.5, 0.5]], "relaxed_in": "r²SCAN", "starting_structure": "a measured one from the Crystallography Open Database"}, "ground_state": {"method": "r²SCAN", "program": "dft", "energy_above_hull_meV_per_atom": 1, "magnetic_order": "antiferromagnetic", "kind_of_order_is_decided_in_this_method": false}, "notes_on_the_results": {"notes": ["No value is given. The ground state has moments, which a run in PBEsol didn't keep, and this calculation is of the crystal without them.", "Its Fermi surface has features that are too fine for the mesh. There were 4 runs, in which the phonons' mesh, the k-points and the Fermi surface's mesh stood for supercells of the following widths. At 12, 37 and 98 Å, the Fermi surface wasn't well resolved, and λ was 0.92. At 12, 37 and 147 Å, the Fermi surface wasn't well resolved, and λ was 0.89. At 12, 37 and 196 Å, the Fermi surface wasn't well resolved, and λ was 0.88. At 12, 37 and 269 Å, the same happened. No larger mesh was tried, by our limits on a calculation's memory and time. The run for the linear response has 3.7 times as many states at the Fermi level as the ground state's, so its coupling could be that of another state. Relaxed again, its volume is 2.2% smaller. The run's numbers follow all the same. They may be far off.", "The DFT code relaxed the crystal again in r²SCAN, where its volume is 2.2% smaller. Linear response gave its harmonic phonons and their coupling to the electrons, on a mesh that stands for a supercell 12 Å wide. The electrons' smearing of 0.4 eV, with which the phonons were calculated, can hide a weak charge-density wave. For the sums over the Fermi surface, the phonons and their coupling were interpolated onto a much denser mesh.", "Coupling: λ = 0.88, with 2.17 states per eV per atom at r²SCAN's Fermi level. The density of states is averaged over much less than 0.1 eV, and a mean over that range differs from it. The phonons that couple have a logarithmic mean of 4.1 meV and a root mean square of 6.5 meV, so λ⟨ω²⟩ = 37 meV². That product goes inversely as the mass of the atoms that move, so it weighs light atoms most, and compares the strength of scattering only between crystals of like masses. The highest phonon is 16.8 meV.", "Phonons under 3.7 meV give half of λ. Phonons this soft may be real, or too soft. In our test, r²SCAN gave Cd such phonons, and over twice its measured λ. By wavevector, the 30% of the zone that couples most strongly gives half. The three lowest of the 12 branches give 75%. By the atoms that move, Ce gives 0.18, Au gives 0.63 and In gives 0.07.", "Transition: the isotropic Eliashberg equations give 2.0 K with an assumed repulsion of μ* = 0.13 at the phonons' root mean square energy, 2.6 K with 0.10 and 1.6 K with 0.16. McMillan's formula gives 2.2 K, and Allen and Dynes's 2.4 K.", "The anisotropic equations, which let the gap vary over the Fermi surface as it can in a clean crystal, and follow the density of states away from the Fermi level, give 2.6 K. At a quarter of that temperature, the middle 90% of the states at the Fermi level have gaps of 0.28 to 0.56 meV, a spread of 71% of their mean.", "The coupling makes the electrons 1 + λ = 1.88 times as heavy, and with that their heat capacity over the temperature is γ = 38.45 mJ/(mol K²) per formula unit. The bands alone give a plasma energy of E = 3.5 eV and a Fermi speed of v = 0.22 × 10⁶ m/s, in the mean over directions. Without defects, the London penetration depth is then ħc√(1 + λ)/E = 78 nm. Mitrović's fit gives a superconducting gap of Δ = 0.328 meV for the isotropic transition, and so a coherence length of ħv/(πΔ(1 + λ)) = 73.3 nm.", "With an eighth of the points on the mesh for the Fermi surface, λ comes out 2% higher, and the transition 0.1 K higher. The density of states on the mesh for the Fermi surface is 18% above the converged one, so λ is probably about as much too high. The figure that is given for the states at the Fermi level is the converged one, and not the mesh's. These numbers are from the run at 12, 37 and 269 Å. At q = (0.5, 0.5, 0.5) in the reciprocal axes of the cell that is given, where a distortion would double the primitive cell, the phonons are merely interpolated, so an instability there could be missed. Correcting the interpolated phonons on a finer mesh of k-points moves λ by an estimated 23%, so it is rougher than usual.", "r²SCAN treats the f electrons of Ce as ordinary band electrons, which is wrong where they are nearly localised. Their repulsion, which is left out, makes them heavier, and can break pairs or bind them without phonons, so the real heat capacity and transition may be quite different. Spin–orbit coupling is left out, which may matter with Ce and Au.", "The remaining notes are on the crystal's structure and ground state.", "One compound that might be among its lowest competing phases, Ce₂Au₃In₅ (space group Pnma, with 80 atoms in its primitive cell), went uncalculated, so the energy above the hull may be too low.", "The magnetic order is undecided, since the lowest states are too close to rank with confidence."]}, "run_times": {"this_property": ["r²SCAN single point (4 atoms, 5×5×5 k-mesh): 8 s on 4 vCPUs (Intel Xeon).", "r²SCAN relaxation, 2 runs (4 atoms): 14 s (432 k-points, 5 steps) and 20 s (13×13×13 k-mesh, 2 steps) on 4 vCPUs (Intel Xeon).", "r²SCAN DFPT electron–phonon coupling with its ground state, Boltzmann resistivity and Eliashberg equations, 2 runs (4 atoms, 432 k-points, 16-point q-mesh): 7.4 min (8,192-point fine k- and q-mesh) and 11 min (27,648-point fine k- and q-mesh) on 16 vCPUs (AMD EPYC).", "r²SCAN DFPT electron–phonon coupling with its ground state, Boltzmann resistivity and Eliashberg equations, 2 runs (4 atoms, 432 k-points, 16-point q-mesh): 12 min (65,536-point fine k- and q-mesh) and 61 min (170,368-point fine k- and q-mesh) on 60 vCPUs (Intel Xeon).", "Together these used 77 vCPU-hours."]}}